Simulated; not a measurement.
{"formula": "MnVSbO6", "space_group": "Pbcn", "property": "relaxed structure and formation energy", "method": {"name": "r²SCAN+U (U = 1.7 eV on Mn and 1 eV on V)", "program": "dft", "known_error": "On oxides and halides with a U in our tests, it missed measured formation enthalpies by 0.03 eV per atom and volumes by 1% on average. Its competing phases and elements may have used any of our builds. Put on one zero, their energies agreed within 0.13 meV per atom in nine of ten, but about one magnetic run in fifty ended in another state."}, "notes": ["A learned potential took the relaxation's first steps, and DFT finished it. No distortion of lower symmetry was looked for, except any that an order of spins or orbitals brings, so the crystal may be unstable against one.", "The values with spin–orbit coupling rest on a further run, with no atom moved and the spins started along c. All the others leave it out.", "The hull is built from a list of measured and predicted phases of these elements, in the same method. Most of those were relaxed by a learned potential and then loosely by DFT, which in a few left the potential's cell as it was.", "The energies of the metals with a U, and of O₂, F₂ and Cl₂, each have a shift that is fitted to measured formation enthalpies.", "A label such as O1 counts that element's sites, in the structure's order.", "The formation energy is relative to Mn's fitted energy, V's fitted energy, rhombohedral Sb and O₂'s fitted energy.", "Our list of phases has no other structure of this formula, so none was compared.", "In our tests on oxides of divalent Mn or Ni, the gap in r²SCAN with a U was mostly too narrow, by up to 1.8 eV.", "r²SCAN+U can choose the wrong magnetic order, or give one to a crystal that really has none."], "caution": "Some of these results are doubtful; see the notes after them.", "structure": {"cell": {"a": 4.658, "b": 17.191, "c": 4.96}, "sites": [["Mn", "4c", 0, 0.0583, 0.25], ["V", "4c", 0, 0.3983, 0.25], ["Sb", "4c", 0, 0.7184, 0.25], ["O", "8d", 0.204, 0.3673, 0.5573], ["O", "8d", 0.2453, 0.2947, 0.0752], ["O", "8d", 0.2485, 0.4571, 0.1111]], "relaxed_in": "r²SCAN+U (U = 1.7 eV on Mn and 1 eV on V)", "before_relaxation": {"source": "a measured one from the Crystallography Open Database", "space_group": "Pbcn", "cell": {"a": 4.66, "b": 17.143, "c": 4.96}, "sites": [["Mn", "4c", 0, 0.061, 0.25], ["V", "4c", 0, 0.3969, 0.25], ["Sb", "4c", 0, 0.7192, 0.25], ["O", "8d", 0.2036, 0.3659, 0.5589], ["O", "8d", 0.2453, 0.2946, 0.0747], ["O", "8d", 0.2466, 0.4569, 0.115]]}}, "values": {"formation_energy_eV_per_atom": -2.074, "energy_above_hull_meV_per_atom": 0, "band_gap_eV": 1.22, "gap_is_direct": false, "least_direct_gap_eV": 1.49, "density_g_per_cm3": 5.41, "volume_Å3_per_atom": 11.03, "magnetic_order": "ferromagnetic", "kind_of_order_is_decided_in_this_method": false, "net_moment_μB_per_formula_unit": 5.0, "formation_energy_with_spin_orbit_eV_per_atom": -2.07, "band_gap_with_spin_orbit_eV": 1.22, "dimensions_of_bonding": 3, "is_polar": false, "nearest_neighbours_Å": {"V–O": 1.68, "Sb–O": 1.97, "Mn–O": 2.11}, "neighbours": {"Mn": "6 O (2 at 2.11, 2 at 2.16 and 2 at 2.21 Å) [MnO₆ octahedron, angles 76 to 105°]", "V": "6 O (2 at 1.68, 2 at 1.87 and 2 at 2.29 Å) [VO₆ octahedron, uneven bonds, angles 74 to 106°]", "Sb": "6 O (2 at 1.97, 2 at 1.99 and 2 at 2.00 Å) [SbO₆ octahedron, angles 79 to 96°]", "O1": "1 V at 1.87 Å, 1 Sb at 2.00 Å and 1 Mn at 2.11 Å", "O2": "2 Sb at 1.97 and 1.99 Å (129° apart) and 1 V at 2.29 Å", "O3": "1 V at 1.68 Å and 2 Mn at 2.16 and 2.21 Å"}, "shortest_distances_of_other_pairs_Å": {"Mn–Mn": 3.19, "V–Sb": 3.19, "Mn–V": 3.48, "Sb–Sb": 3.57, "Mn–Sb": 3.61}, "lowest_mixture_of_other_formulas": [{"formula": "MnSb2O6", "space_group": "P321", "share_of_atoms": 0.5, "formation_energy_eV_per_atom": -1.791, "structure_is_from": "the Materials Project"}, {"formula": "MnV2O6", "space_group": "C2/m", "share_of_atoms": 0.5, "formation_energy_eV_per_atom": -2.333, "structure_is_from": "the Materials Project"}], "energy_above_that_mixture_meV_per_atom": -12}, "measured": ["Measured at an unlisted temperature: a = 4.660 Å, b = 17.143 Å and c = 4.960 Å (Journal of Solid State Chemistry 177, 268, 2004; COD 1533030). The relaxed volume is 0.2% larger. In the measured cell, the relaxed fractional coordinates put every atom within 0.05 Å of its measured place.", "Measured: volume 11.01 Å³/atom (diffraction)."], "notes_on_the_results": {"notes": ["The lowest orders that were compared lie within 1 meV per magnetic atom of each other, so in this method the crystal would order only below about 10 K, if at all, unless other pairs of spins couple more strongly.", "Through its 6 O, Mn shares edges with 2 Mn, and corners with 6 V and 2 Sb. Through its 6 O, V shares edges with 2 Sb, and corners with 6 Mn and 2 Sb. Through its 6 O, Sb shares edges with 2 V, and corners with 2 Mn, 2 V and 4 Sb (Sb–O–Sb 129°).", "The relaxed crystal is itself among the listed phases, one from the Materials Project, and the Materials Project or the COD lists a sample in its space group.", "The magnetic order is undecided, since the lowest states are too close to rank with confidence.", "Occupations of the d shells' natural orbitals, out of 1 for each spin, with U = 1.7 eV on Mn and 1 eV on V: Mn, majority 0.99 × 3, 0.96 × 2 and minority 0.09 × 2, 0.03 × 3; V, majority 0.38, 0.37, 0.35, 0.34, 0.31 and minority 0.34 × 2, 0.27, 0.25, 0.24.", "The band gap is indirect, from a point near k = (0.17, 0.42, 0.37) to Γ. Both edges of the gap belong to the majority spin. The least direct gap within one spin lies at Γ. Here k is in the reciprocal axes of the conventional cell."]}, "run_times": {"relaxation_and_ground_state": ["The learned potential PET-OMat, first guess at the structure, which DFT may not use (36 atoms): 12 s on 4 vCPUs (AMD EPYC).", "r²SCAN+U single point, 7 runs (36 atoms, spin-polarised): from 21 s (24 k-points, light settings) to 4.6 min (112 k-points) on 4 vCPUs, summing to 11 min.", "r²SCAN+U single point, 9 runs (spin-polarised): from 11 s (36 atoms, 32 k-points, light settings) to 37 s (72 atoms, 16 k-points, light settings) on 16 vCPUs (AMD EPYC), summing to 3.4 min.", "r²SCAN+U relaxation, 3 runs (36 atoms, 24 k-points, spin-polarised): from 97 s (7 steps) to 5.0 min (5 steps) on 4 vCPUs (Intel Xeon), summing to 8.6 min.", "r²SCAN+U single point with band energies, 2 runs (36 atoms, 112 k-points, spin-polarised): 99 s (bands at 58 k-points) and 2.1 min (bands at 14 k-points) on 4 vCPUs.", "r²SCAN+U single point with band energies (36 atoms, 16 k-points, bands at 21 k-points, spin-polarised): 22 s on 16 vCPUs (AMD EPYC).", "r²SCAN+U+SOC single point with band energies (36 atoms, 16 k-points, bands at 21 k-points): 21 s on one H100 GPU.", "Together these used 2.6 vCPU-hours and 21 s of an H100."]}}